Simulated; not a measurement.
{"title": "HBr turning OH into H₂O, on GaN(0001), with OH on three in four of the top Ga atoms and H₂O on the rest", "sort": "an anion's removal by an acid", "process": "chemical etching, by neutral molecules or atoms in a vacuum, with no ions, light or solvent", "equation": "*Ga + *OH + HBr(g) → *Ga–Br + H₂O(g)", "notation": "A star marks an atom that is bound to the rest of the solid, a dot a dangling bond, and (g) one molecule or atom in the gas.", "surface": "GaN(0001), with OH on three in four of the top Ga atoms and H₂O on the rest.", "molecules": ["HBr, hydrogen bromide"], "series": [{"series": "A molecule parts over two of the surface's atoms (the proton's relay: none; the surface: GaN(0001), with OH on three in four of the top Ga atoms and H₂O on the rest; the atoms to which its halves are drawn: Ga and OH)", "what_changes": "the etchant", "here": "HBr"}, {"series": "A molecule parts over two of the surface's atoms (the etchant: HBr; the proton's relay: none; the atoms to which its halves are drawn: a cation and OH)", "what_changes": "the surface and its site", "here": "GaN(0001), with OH on three in four of the top Ga atoms and H₂O on the rest; Ga and OH"}], "method": {"slab": "The slab was cut from the bulk crystal, with 4 bilayers, and H on three in four of the back's N atoms, which fills its bands. The lowest 2 bilayers and those H are held. The top's arrangement is the lowest in DFT of several that annealing with the learned potential PET-MAD-S proposed. For this record DFT relaxed all but the 57 held atoms of the slab's 132 (Ga₄₈N₄₈H₂₄O₁₂), in a periodic cell of 11.01 by 11.01 Å at 120° (1.05 nm²) that is 27.5 Å high.", "dft": "Plane-wave PAW DFT, with a cutoff of 540 eV (around which the plane waves fade out), a 2×2 mesh of k-points shifted from Γ by 0.5 and 0.5 of a step, Gaussian smearing of 0.01 eV and a dipole correction. Each gas is one molecule in a box, at the same cutoff. Structures were converged on r²SCAN+rVV10's own forces, to 0.03 eV/Å unless a doubt says otherwise, by our optimiser, in which a learned potential only chooses the next point. Each energy is then a single point with a search for lower electronic states, magnetic ones included. The values in HSE06-D3(BJ), rev-vdW-DF2, RPBE and ωB97M-V are such single points on r²SCAN+rVV10's structures, and not those methods' own minima or saddles. RPBE has no dispersion term, so can put a state that dispersion binds, as it does a large adsorbed molecule, far too high.", "search": "Paths were searched with the potential PET-MAD (PET-MAD-S 1.6, learned from r²SCAN without spin), with D3(BJ) added. From 6 choices of reacting atoms it relaxed 204 poses with the bonds half made, tried to climb from 38 of them to saddles, and drove the bonds from 16 other starts, and found 24 paths, repeats included. The choices were of these sorts: over two bonded atoms; over two atoms that aren't bonded. 9 of the lowest paths were then tried in DFT. The record gives one that runs downhill from the gas if there is one, and otherwise the lowest, preferring those without side reactions. Each saddle has a negative curvature in DFT, and was followed down on both sides. A lower path, or another reaction altogether, may exist. Any barrier between the gas and the path's start wasn't searched for in DFT. Beside those counts, a second search from 36 new starts, with another learned potential, offered DFT two further paths. The lowest product was also sought by a second search, from new starts.", "zero_point_terms": "They are harmonic, from the vibrations of 16 atoms at and around the reacting bonds, with all the others held.", "warnings": "The optimiser's points go through the program's interface for dynamics, which can warn of a trajectory's energy whenever the search jumps to an unrelated structure. A real change of electronic state at a given structure shows against its single point, and is then listed as a doubt."}, "known_errors": ["This sort of step hasn't been checked against measurements. Where 17 saddles from the same search were set against experiments, mostly for small molecules on silicon and metals, r²SCAN+rVV10's energy from the gas was off by 0.38 eV on average (70% of their mean size), and too low in 16.", "In a random 44 steps with a whole barrier, a harder search from another seed moved that by a mean 0.04 eV (3%), and lowered no highest saddle by over 0.05 eV, but in two it found only a barrier 0.3 or 0.5 eV (5 or 48%) higher. Of eight with a partial or stray path, it lowered one by 1.05 eV (75% of those barriers' mean). Of 11 with no barrier, it gave a saddle in one. ", "Energies are electronic ones, extrapolated to no smearing, with no zero-point, thermal or entropy terms and no spin–orbit coupling. They hold for this slab and coverage, and the slab's size wasn't varied for this case."], "doubts": ["The slab is undoped, so the field of the crystal's spontaneous polarisation isn't screened by carriers.", "Some of these results are doubtful; see the notes after them."], "reacting_bonds": {"mechanism_searched": "The molecule's Br goes to Ga. Its H goes to OH, which leaves as H₂O.", "site_and_mechanism": "over two atoms that aren't bonded", "bonds_to_form": ["Ga85–Br133", "O109–H134"], "bonds_to_break": ["Br133–H134"], "bonds_free_to_break_or_stay": ["O109–Ga86"]}, "outcome": "One saddle was found on the path. The step's largest rise is from the path's start to the products apart. Once what leaves is taken away, Br133 moves by 2.6 Å and bonds to Ga86. No path with both motions was calculated, and one may rise higher.", "values": [{"quantity": "barrier, for a later part of the step", "definition": "The energy of the saddle less that of the path's start.", "eV": {"r²SCAN+rVV10": 0.26, "HSE06-D3(BJ)": 0.29, "rev-vdW-DF2": 0.29, "RPBE": 0.38, "ωB97M-V": 0.19}, "agreement": "The slab's 4 methods with dispersion span 0.10 eV, or 38% of r²SCAN+rVV10's value.", "zero_point_term_to_add_eV": {"r²SCAN+rVV10": 0.0}}, {"quantity": "saddle's energy from the gas, for a later part of the step", "definition": "The energy of the saddle less that of the reactants apart. It's negative where the saddle lies below the gas's level.", "eV": {"r²SCAN+rVV10": -0.63, "HSE06-D3(BJ)": -0.68, "rev-vdW-DF2": -0.5, "RPBE": 0.11, "ωB97M-V": -0.47}, "agreement": "The slab's 4 methods with dispersion agree on the sign, and span 0.21 eV, or 33% of r²SCAN+rVV10's value. RPBE, without dispersion, has the opposite sign to r²SCAN+rVV10.", "zero_point_term_to_add_eV": {"r²SCAN+rVV10": 0.13}}, {"quantity": "reverse barrier, for a part of the step", "definition": "The energy of the saddle less that of the path's end.", "eV": {"r²SCAN+rVV10": 0.13, "HSE06-D3(BJ)": 0.1, "rev-vdW-DF2": 0.02, "RPBE": -0.29, "ωB97M-V": 0.11}, "agreement": "The slab's 4 methods with dispersion span 0.11 eV, or 85% of r²SCAN+rVV10's value. RPBE, without dispersion, has the opposite sign to r²SCAN+rVV10.", "zero_point_term_to_add_eV": {"r²SCAN+rVV10": -0.03}}, {"quantity": "largest rise", "definition": "Each method's own largest rise from one state to a later one, between the reactants and the products, among the states that it calculated. In r²SCAN+rVV10 it's from the path's start to the products apart. In r²SCAN+rVV10 its surface after the step lies 0.19 eV above the lowest product found, so a better way to the gas may need up to that much less.", "eV": {"r²SCAN+rVV10": 0.39, "HSE06-D3(BJ)": 0.31, "rev-vdW-DF2": 0.36, "RPBE": 0.67, "ωB97M-V": 0.19}, "agreement": "The slab's 4 methods with dispersion span 0.20 eV, or 51% of r²SCAN+rVV10's value.", "zero_point_term_to_add_eV": {"r²SCAN+rVV10": -0.06}}, {"quantity": "reaction energy", "definition": "The energy of the products apart less that of the reactants apart. It's negative where the step releases energy. The surface after was relaxed from this path's end, and may not be in its lowest form.", "eV": {"r²SCAN+rVV10": -0.5, "HSE06-D3(BJ)": -0.65, "rev-vdW-DF2": -0.43, "RPBE": -0.22, "ωB97M-V": -0.49}, "agreement": "The slab's 4 methods with dispersion agree on the sign, and span 0.22 eV, or 44% of r²SCAN+rVV10's value. RPBE, without dispersion, has the same sign as r²SCAN+rVV10.", "zero_point_term_to_add_eV": {"r²SCAN+rVV10": 0.07}}, {"quantity": "reaction energy to the lowest product found", "definition": "The same equation's energy, to the lowest product of a separate search over sites and conformers, which a learned potential proposed and DFT relaxed. No path to that product was calculated. This case's series take this value. Its route or site: over two bonded atoms. In it Ga85 is bonded to N84, N73, N76 and Br133; Br133 is bonded to Ga85.", "eV": {"r²SCAN+rVV10": -0.69, "HSE06-D3(BJ)": -0.85, "rev-vdW-DF2": -0.63, "RPBE": -0.44, "ωB97M-V": -0.71}, "agreement": "The slab's 4 methods with dispersion agree on the sign, and span 0.22 eV, or 32% of r²SCAN+rVV10's value. RPBE, without dispersion, has the same sign as r²SCAN+rVV10."}, {"quantity": "reaction energy before anything leaves", "definition": "The energy of the path's end less that of the reactants apart.", "eV": {"r²SCAN+rVV10": -0.77, "HSE06-D3(BJ)": -0.78, "rev-vdW-DF2": -0.52, "RPBE": 0.4, "ωB97M-V": -0.59}, "agreement": "The slab's 4 methods with dispersion agree on the sign, and span 0.26 eV, or 34% of r²SCAN+rVV10's value. RPBE, without dispersion, has the opposite sign to r²SCAN+rVV10.", "zero_point_term_to_add_eV": {"r²SCAN+rVV10": 0.16}}, {"quantity": "desorption energy of what leaves", "definition": "The energy of the products apart less that of the path's end. It includes the surface's relaxation afterwards, and no barrier to it was searched for. In r²SCAN+rVV10 its surface after the step lies 0.19 eV above the lowest product found, so a better way to the gas may need up to that much less.", "eV": {"r²SCAN+rVV10": 0.27, "HSE06-D3(BJ)": 0.12, "rev-vdW-DF2": 0.09, "RPBE": -0.62, "ωB97M-V": 0.1}, "agreement": "The slab's 4 methods with dispersion agree on the sign, and span 0.18 eV, or 67% of r²SCAN+rVV10's value. RPBE, without dispersion, has the opposite sign to r²SCAN+rVV10.", "zero_point_term_to_add_eV": {"r²SCAN+rVV10": -0.09}}], "rate_constants": {"about": "log₁₀ of rates in s⁻¹ over one saddle at one site, by harmonic transition-state theory. Each takes its method's energies, and r²SCAN+rVV10's quantum vibrations of the atoms that the zero-point terms cover, with those under 50 cm⁻¹ raised to that. The spread is that of the methods with dispersion. It isn't the whole error, since tunnelling, other paths, anharmonic motion and the other atoms' entropy are left out. None is given where a barrier is too low for the theory, or from a molecule that the method binds by under 3kT. They haven't been checked against measurements, and aren't rates of growth or etching.", "tables": [{"of": "From the gas over the saddle. It's for a free site and an ideal gas at 1 Torr, and holds while adsorbed molecules mostly desorb again. None is given where they would mostly fill the site. That saddle is only a later part's, and an earlier one may lie higher. The products lie above this saddle, so the whole step can be far slower.", "rates": [{"celsius": 250, "log10_per_second": {"r²SCAN+rVV10": null, "HSE06-D3(BJ)": null, "rev-vdW-DF2": null, "RPBE": -1.0, "ωB97M-V": 4.6}}, {"celsius": 600, "log10_per_second": {"r²SCAN+rVV10": 4.0, "HSE06-D3(BJ)": 4.3, "rev-vdW-DF2": 3.3, "RPBE": -0.2, "ωB97M-V": 3.1}, "spread_in_decades": 1.2}]}, {"of": "From the path's start over the saddle. The molecule can desorb instead, so this doesn't rank gases by how readily they react. That saddle is only a later part's, and an earlier one may lie higher. The products lie above this saddle, so the whole step can be far slower.", "rates": [{"celsius": 25, "log10_per_second": {"r²SCAN+rVV10": 7.7, "HSE06-D3(BJ)": 7.2, "rev-vdW-DF2": 7.2, "RPBE": 5.7, "ωB97M-V": 8.9}, "spread_in_decades": 1.7}, {"celsius": 250, "log10_per_second": {"r²SCAN+rVV10": 9.6, "HSE06-D3(BJ)": 9.3, "rev-vdW-DF2": 9.3, "RPBE": 8.4, "ωB97M-V": 10.3}, "spread_in_decades": 1.0}, {"celsius": 600, "log10_per_second": {"r²SCAN+rVV10": 10.6, "HSE06-D3(BJ)": 10.4, "rev-vdW-DF2": 10.4, "RPBE": null, "ωB97M-V": 11.0}, "spread_in_decades": 0.6}]}, {"of": "Backwards from the path's end over the saddle. The molecule can desorb instead, so this doesn't rank gases by how readily they react. That saddle is only a later part's, and an earlier one may lie higher.", "rates": [{"celsius": 25, "log10_per_second": {"r²SCAN+rVV10": 10.9, "HSE06-D3(BJ)": null, "rev-vdW-DF2": null, "RPBE": null, "ωB97M-V": null}}, {"celsius": 250, "log10_per_second": {"r²SCAN+rVV10": 11.8, "HSE06-D3(BJ)": null, "rev-vdW-DF2": null, "RPBE": null, "ωB97M-V": null}}]}]}, "states": {"about": "All of these are r²SCAN+rVV10's, unless a key names another method. An atom's number is its place in the cell, and a bonded neighbour is any atom within about 1.3 times the sum of the covalent radii, which at a saddle can be a mere contact. Energies count from the surface before the step, with any arriving gas far away. An imaginary wavenumber is from DFT's curvature along a direction that the optimiser's model gave, so its size is a lower limit. Stiff vibrations are the harmonic ones above 1300 cm⁻¹, of the atoms around the reacting bonds alone. A slab's gap and edges are those of the whole thin slab at its k-points, surface states and underside included, so they aren't the material's own. Those points omit Γ, so they can overstate even the slab's gap, and serve only to compare states. Where a molecule has no bound empty level, its LUMO is a state of its box. The dipole is the whole cell's, and is positive where its positive end is on top.", "in_order": [{"state": "the surface before the step", "is": "a minimum", "lengths_Å": {"O109–Ga86": 1.83}, "stiff_vibrations_per_cm": [2804, 3718, 3812], "bonded_neighbours_Å": {"Ga85": "O106 1.84, N84 1.94, N73 1.95, N76 1.96", "Ga86": "O109 1.83, N73 1.94, N74 1.95, N77 1.96", "O109": "H110 0.97, Ga86 1.83"}, "bader_charges_e": {"Ga85": 1.74, "Ga86": 1.74, "O109": -1.27}, "gap_eV": {"r²SCAN+rVV10": 3.03, "HSE06-D3(BJ)": 3.76}, "band_edges_from_the_vacuum_eV": {"r²SCAN+rVV10": {"highest_filled": -6.6, "lowest_empty": -3.56}, "HSE06-D3(BJ)": {"highest_filled": -7.2, "lowest_empty": -3.44}}, "dipole_e_Å": -1.27}, {"state": "the arriving gas", "is": "a molecule of HBr", "lengths_Å": {"Br133–H134": 1.42}, "stiff_vibrations_per_cm": [2637], "bonded_neighbours_Å": {"Br133": "H134 1.42", "H134": "Br133 1.42"}, "bader_charges_e": {"Br133": -0.13, "H134": 0.13}, "homo_lumo_gap_eV": {"r²SCAN+rVV10": 6.8, "HSE06-D3(BJ)": 7.31}}, {"state": "the path's start", "is": "a minimum", "energy_eV": -0.89, "lengths_Å": {"Ga85–Br133": 5.18, "O109–H134": 1.02, "Br133–H134": 2.0, "O109–Ga86": 1.89}, "stiff_vibrations_per_cm": [1416, 1573, 2582, 2656, 2706, 3781], "bonded_neighbours_Å": {"Ga85": "O106 1.81, N76 1.96, N73 1.96, N84 1.96", "Ga86": "O109 1.89, N73 1.93, N77 1.93, N74 1.94", "O109": "H134 1.02, H110 1.03, Ga86 1.89", "Br133": "none", "H134": "O109 1.02"}, "bader_charges_e": {"Ga85": 1.75, "Ga86": 1.74, "O109": -1.29, "Br133": -0.69, "H134": 0.61, "sum over the atoms from the gas": -0.08}, "gap_eV": {"r²SCAN+rVV10": 2.36, "HSE06-D3(BJ)": 2.96}, "dipole_e_Å": -1.9, "other_bonds_since_the_reactants": "H123–O131 formed, and O122–H123 parted"}, {"state": "the saddle", "is": "a saddle", "energy_eV": -0.63, "lengths_Å": {"Ga85–Br133": 3.82, "O109–H134": 1.0, "Br133–H134": 2.11, "O109–Ga86": 1.9}, "angles_deg": {"H134–Br133–Ga85": 69, "Br133–H134–O109": 171, "Ga86–O109–H134": 123}, "imaginary_wavenumber_per_cm": 43, "stiff_vibrations_per_cm": [1437, 1525, 2447, 2633, 2956, 3550], "bonded_neighbours_Å": {"Ga85": "O106 1.83, N84 1.95, N76 1.95, N73 1.96", "Ga86": "O109 1.90, N77 1.93, N73 1.93, N74 1.93", "O109": "H134 1.00, H110 1.03, Ga86 1.90", "Br133": "none", "H134": "O109 1.00"}, "bader_charges_e": {"Ga85": 1.73, "Ga86": 1.74, "O109": -1.29, "Br133": -0.72, "H134": 0.62}, "gap_eV": {"r²SCAN+rVV10": 2.65, "HSE06-D3(BJ)": 3.27}, "dipole_e_Å": -1.72, "other_bonds_since_the_reactants": "H123–O131 formed, and O122–H123 parted"}, {"state": "the path's end", "is": "a minimum", "energy_eV": -0.77, "lengths_Å": {"Ga85–Br133": 2.72, "O109–H134": 0.98, "Br133–H134": 2.19, "O109–Ga86": 1.92}, "stiff_vibrations_per_cm": [1442, 1544, 1982, 2388, 3451, 3805], "bonded_neighbours_Å": {"Ga85": "N84 1.95, N76 1.96, N73 2.01, O106 2.02, Br133 2.72", "Ga86": "O109 1.92, N74 1.93, N73 1.93, N77 1.93", "O109": "H134 0.98, H110 1.07, Ga86 1.92", "Br133": "Ga85 2.72", "H134": "O109 0.98"}, "bader_charges_e": {"Ga85": 1.71, "Ga86": 1.73, "O109": -1.27, "Br133": -0.67, "H134": 0.61}, "gap_eV": {"r²SCAN+rVV10": 3.04, "HSE06-D3(BJ)": 3.76}, "dipole_e_Å": -1.2, "other_bonds_since_the_reactants": "Ga88–O106, Ga96–O106 and H123–O131 formed, and O122–H123 parted"}, {"state": "the surface after the step", "is": "a minimum", "lengths_Å": {"Ga85–Br133": 4.01}, "stiff_vibrations_per_cm": [3399, 3831], "bonded_neighbours_Å": {"Ga85": "O106 1.82, N76 1.95, N84 1.95, N73 1.96", "Ga86": "N73 1.94, N77 1.94, N74 1.95, Br133 2.36", "Br133": "Ga86 2.36"}, "bader_charges_e": {"Ga85": 1.75, "Ga86": 1.61, "Br133": -0.58}, "gap_eV": {"r²SCAN+rVV10": 3.02, "HSE06-D3(BJ)": 3.76}, "band_edges_from_the_vacuum_eV": {"r²SCAN+rVV10": {"highest_filled": -6.78, "lowest_empty": -3.76}, "HSE06-D3(BJ)": {"highest_filled": -7.39, "lowest_empty": -3.64}}, "dipole_e_Å": -1.38, "other_bonds_since_the_reactants": "Ga86–Br133 and H123–O131 formed, and O122–H123 parted"}, {"state": "the leaving gas", "is": "a molecule of H₂O", "lengths_Å": {"O109–H134": 0.96}, "stiff_vibrations_per_cm": [1642, 3810, 3913], "bonded_neighbours_Å": {"O109": "H134 0.96, H110 0.96", "H134": "O109 0.96"}, "bader_charges_e": {"O109": -1.14, "H134": 0.57}, "homo_lumo_gap_eV": {"r²SCAN+rVV10": 7.22, "HSE06-D3(BJ)": 7.97}}]}, "structures": {"about": "Positions in Å of the reacting groups and the atoms that hold them, with the vacuum along +z. The minima and saddles are r²SCAN+rVV10's. The slab is periodic in its plane, so two bonded atoms may be printed a cell apart.", "the path's start": "N73 -1.85 6.37 14.79; N74 -1.83 9.54 14.77; N76 0.93 4.74 14.75; N77 0.94 7.91 14.73; N84 -1.83 3.20 14.74; Ga85 -0.90 4.78 15.44; Ga86 -0.89 7.95 15.34; O106 -0.63 4.77 17.23; O109 -0.48 7.98 17.19; H110 0.32 8.61 17.37; Br133 -2.66 7.81 19.26; H134 -1.18 8.00 17.93", "the saddle": "N73 -1.83 6.32 14.85; N74 -1.84 9.53 14.78; N76 0.97 4.77 14.68; N77 0.93 7.91 14.73; N84 -1.85 3.17 14.69; Ga85 -0.86 4.70 15.37; Ga86 -0.90 7.94 15.35; O106 -0.19 3.87 16.86; O109 -0.65 8.08 17.23; H110 0.23 8.57 17.42; Br133 -1.62 5.71 18.98; H134 -0.90 7.36 17.88", "the path's end": "N73 -1.83 6.32 14.84; N74 -1.83 9.54 14.76; N76 0.95 4.78 14.74; N77 0.94 7.92 14.73; N84 -1.86 3.19 14.72; Ga85 -0.86 4.68 15.48; Ga86 -0.90 7.95 15.32; O106 0.00 3.22 16.58; O109 -0.67 8.28 17.20; H110 0.28 8.75 17.32; Br133 -1.26 5.38 18.08; H134 -0.77 7.48 17.76"}, "notes_on_the_results": {"doubts": ["At the path's start Br133–H134 parted already. No saddle was located for that, and one may lie higher.", "By the path's start, O122–H123 parted too. The equation doesn't show that, and the energies include it.", "At the saddle none of the step's own bonds is clearly forming or breaking: each is either well beyond a bond's length or little changed by the unstable mode, in which H108 moves most. So it's either a very loose saddle or that of another motion on the way, such as a group's turning. Values that rest on it are this path's, and a better path may lie lower."]}, "run_times": ["search for the step's paths with the learned potential PET-MAD and D3(BJ) (134 atoms): 7,369 s on 16 vCPUs (AMD EPYC).", "starts for a second search with the learned potential PET-MAD and D3(BJ) (134 atoms): 525 s on 8 vCPUs (Intel Xeon).", "searches for saddles and their ends with a learned potential, and not DFT (134 atoms): 119 s on one shared H100.", "single points on a second search's paths with the learned potential PET-MAD and D3(BJ) (134 atoms): 274 s on 4 vCPUs (AMD EPYC).", "r²SCAN+rVV10 relaxation, with the learned potential PET-MAD choosing the steps, 7 runs (131 to 132 atoms): 65 to 457 s each on 16 vCPUs (AMD EPYC, Intel Xeon).", "r²SCAN+rVV10 single point, with a search for lower electronic states, 10 runs (131 to 134 atoms): 104 to 408 s each on 16 vCPUs (AMD EPYC, Intel Xeon, Intel Xeon 6975P-C).", "r²SCAN+rVV10 relaxation of a molecule in the DFT code, with the learned potential PET-MAD choosing the steps, 2 runs (2 to 3 atoms): 13 to 30 s each on 8 vCPUs (AMD EPYC, Intel Xeon).", "r²SCAN+rVV10 single point of a molecule in the DFT code, with a search for lower electronic states, 2 runs (2 to 3 atoms): 16 to 28 s each on 8 vCPUs (AMD EPYC, Intel Xeon).", "r²SCAN+rVV10 search for saddles and their ends in the DFT code, with the learned potential PET-MAD choosing the steps, 3 runs (134 atoms): 395 to 2,827 s each on 16 vCPUs (AMD EPYC, Intel Xeon).", "search for the lowest product with the learned potential PET-MAD and D3(BJ) (134 atoms): 869 s on 16 vCPUs (AMD EPYC).", "first guesses at the step's saddles with the learned potential PET-MAD and D3(BJ) (134 atoms): 645 s on 16 vCPUs (AMD EPYC).", "relaxations with a learned potential, and not DFT (131 atoms): 31 s on one shared H100.", "checks of the proposed structures with the learned potential PET-MAD and D3(BJ) (134 atoms): 47 s on 8 vCPUs (AMD EPYC).", "relaxations with the learned potential PET-MAD and D3(BJ) (131 atoms): 46 s on 8 vCPUs (AMD EPYC).", "rev-vdW-DF2 single point, with a search for lower electronic states, 2 runs (131 to 132 atoms): 96 to 105 s each on 16 vCPUs (AMD EPYC).", "RPBE single point, with a search for lower electronic states, 2 runs (131 to 132 atoms): 90 to 140 s each on 16 vCPUs (AMD EPYC, Intel Xeon).", "HSE06-D3(BJ) single point, with a search for lower electronic states (131 atoms): 805 s on 16 vCPUs (AMD EPYC).", "ωB97M-V single point, with a search for lower electronic states (131 atoms): 3,108 s on 16 vCPUs (AMD EPYC).", "rev-vdW-DF2 single point of a molecule in the DFT code, with a search for lower electronic states, 2 runs (2 to 3 atoms): 11 to 13 s each on 8 vCPUs (AMD EPYC, Intel Xeon).", "RPBE single point of a molecule in the DFT code, with a search for lower electronic states, 2 runs (2 to 3 atoms): 6 to 9 s each on 8 vCPUs (AMD EPYC, Intel Xeon).", "HSE06-D3(BJ) single point of a molecule in the DFT code, with a search for lower electronic states, 2 runs (2 to 3 atoms): 13 to 14 s each on 8 vCPUs (AMD EPYC, Intel Xeon).", "ωB97M-V single point of a molecule in the DFT code, with a search for lower electronic states, 2 runs (2 to 3 atoms): 33 to 53 s each on 8 vCPUs (AMD EPYC, Intel Xeon).", "HSE06-D3(BJ) single point, with a search for lower electronic states (132 atoms): 27 s on one H100.", "ωB97M-V single point, with a search for lower electronic states (132 atoms): 61 s on one H200.", "rev-vdW-DF2 single points on 4 structures in the DFT code, with a search for lower electronic states (134 atoms): 854 s on 16 vCPUs (Intel Xeon).", "RPBE single points on 4 structures in the DFT code, with a search for lower electronic states (134 atoms): 400 s on 16 vCPUs (AMD EPYC).", "HSE06-D3(BJ) single points on 4 structures in the DFT code, with a search for lower electronic states (134 atoms): 7,304 s on 16 vCPUs (Intel Xeon).", "ωB97M-V single points on 4 structures in the DFT code, with a search for lower electronic states (134 atoms): 12,009 s on 16 vCPUs (Intel Xeon).", "r²SCAN+rVV10 force constants by finite differences in the DFT code, 5 runs (131 to 134 atoms): 1,330 to 3,426 s each on 16 vCPUs (AMD EPYC, AMD EPYC 9755, Intel Xeon 6975P-C).", "r²SCAN+rVV10 force constants by finite differences in the DFT code, 2 runs (2 to 3 atoms): 20 to 57 s each on 8 vCPUs (AMD EPYC, Intel Xeon)."]}